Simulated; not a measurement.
{"formula": "VFePd6", "space_group": "P4/mmm", "property": "plasma frequency and Fermi velocity", "method": {"name": "r²SCAN", "program": "The DFT code and BoltzTraP2 26.3.1", "known_error": "In our tests on 28 metals, its plasma frequencies missed the measured ones by 13% in the median and were mostly too high, most of all in the magnets Fe and FeSn, at 1.7 and 2.6 times the measured."}, "notes": ["BoltzTraP2 interpolated the bands from 175 irreducible k-points. The sums over the Fermi surface are at 300 K, without spin–orbit coupling. The plasma frequency is Drude's, unscreened. All electrons are taken to have one mean free path λ, which isn't calculated. Correlations that make electrons heavier are left out.", "These are the figures of the magnetic order that is given, and can change much with that order.", "The remaining notes are on the crystal's structure and ground state.", "r²SCAN puts the magnetic metals Cr, Fe and Co too low in energy beside many of their compounds, so one that has been made can seem unstable, most of all where that element is among its competing phases.", "r²SCAN can give a metal moments that are too large, or that the real one lacks, and can choose the wrong order."], "values": {"plasma_frequency_eV": 3.45, "rms_fermi_velocity_1e5_m_per_s": 3.23, "resistivity_times_mean_free_path_1e-16_ohm_m2": 15.5, "lowest_plasma_frequency_eV": 2.08, "highest_plasma_frequency_eV": 3.96, "resistivity_times_mean_free_path_along_best_axis_1e-16_ohm_m2": 12.0, "resistivity_times_mean_free_path_along_worst_axis_1e-16_ohm_m2": 36.6, "spin_polarisation_of_current_percent": 24}, "structure": {"cell": {"a": 3.857, "c": 7.767}, "sites": [["V", "1a", 0, 0, 0], ["Fe", "1b", 0, 0, 0.5], ["Pd", "1c", 0.5, 0.5, 0], ["Pd", "1d", 0.5, 0.5, 0.5], ["Pd", "4i", 0, 0.5, 0.2495]], "relaxed_in": "r²SCAN", "starting_structure": "a calculated one from the Alexandria database"}, "ground_state": {"method": "r²SCAN", "program": "dft", "energy_above_hull_meV_per_atom": 1, "magnetic_order": "ferromagnetic"}, "notes_on_the_results": {"notes": ["The plasma frequency is 3.96 eV in the ab plane and 2.08 along c, with a root mean square of 3.45.", "The resistivity times λ is 12.0 × 10⁻¹⁶ Ω m² in the ab plane and 36.6 along c, with a harmonic mean of 15.5.", "The mean plasma frequency is 2.71 eV for the majority spin and 2.13 eV for the minority spin, which add in squares. In these sums the two spins have 0.38 and 0.25 states per eV and atom, with root-mean-square velocities of 3.28 and 3.15 × 10⁵ m/s. With one relaxation time, the current's spin polarisation is 24%, in favour of the majority spin."]}, "run_times": {"this_property": ["r²SCAN single point with band energies, 3 runs (8 atoms, 810 k-points, spin-polarised): from 15 s (bands at 72 k-points) to 27 s (bands at 320 k-points) on 16 vCPUs (AMD EPYC), summing to 60 s.", "BoltzTraP2, band interpolation and Boltzmann transport, 2 runs (8 atoms, 17 bands): 7 s (72 irreducible k-points) and 8 s (175 irreducible k-points) on 4 vCPUs (AMD EPYC).", "Together these used 17 vCPU-minutes."]}}